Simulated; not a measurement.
{"formula": "Rb4Nd3SmSe8", "space_group": "R-3m", "property": "effective masses", "method": {"name": "r²SCAN+rVV10 without spin–orbit coupling or phonons, as the bare bands' conductivity masses, averaged over each edge's carriers at 300 K", "program": "Our DFT code and BoltzTraP2 26.3.1", "known_error": "We have no test with 4f electrons in the core, and in our tests against HSE06 with spin–orbit coupling, r²SCAN's mean masses were 8% off for the electrons of 12 semiconductors and 13% off for the holes of nine, which were mostly too light."}, "notes": ["A carrier's mass is the harmonic mean over directions.", "The distance to the next band is the least at one k-point, among the states within 0.1 eV of the edge.", "Real 4f levels, which are left out, can lie within the gap, and then take the place of a band edge.", "Spin–orbit coupling splits a degenerate valence top, and can make the holes' density-of-states mass lighter.", "The calculated cell is nearly 4 copies of a smaller one. That folds the bands, so the next band can be the same one, brought from another wavevector.", "The remaining notes are on the crystal's structure and ground state.", "Nd and Sm are calculated as trivalent, with their 4f electrons held in the core, so those moments and levels are left out. Their PAW files are pslibrary's, regenerated with an added f projector that was set by agreement with VASP.", "Sm's empty 4f level may really lie below the conduction band, and narrow the gap.", "The gap in r²SCAN+rVV10 is usually too narrow, unless a real 4f level lies inside it."], "values": {"electron_mass_mₑ": 0.57, "electron_masses_by_direction_mₑ": {"in the ab plane": 0.51, "along c": 0.74}, "electron_density_of_states_mass_mₑ": 1.1, "effective_density_of_conduction_states_at_300_K_per_cm3": 2.9e+19, "distance_to_the_next_conduction_band_eV": 0.01, "hole_mass_mₑ": 0.74, "hole_masses_by_direction_mₑ": {"in the ab plane": 0.54, "along c": 3.1}, "hole_density_of_states_mass_mₑ": 1.5, "effective_density_of_valence_states_at_300_K_per_cm3": 4.4e+19, "distance_to_the_next_valence_band_eV": 0.0}, "structure": {"cell": {"a": 8.64, "c": 23.737}, "sites": [["Rb", "3a", 0, 0, 0], ["Rb", "9e", 0.5, 0, 0], ["Nd", "9d", 0.5, 0, 0.5], ["Sm", "3b", 0, 0, 0.5], ["Se", "6c", 0, 0, 0.2347], ["Se", "18h", 0.1652, 0.8348, 0.5676]], "relaxed_in": "r²SCAN+rVV10", "starting_structure": "a calculated one from the Alexandria database"}, "ground_state": {"method": "r²SCAN+rVV10", "program": "our DFT code", "energy_above_hull_meV_per_atom": 1, "magnetic_order_without_4f_moments": "none"}, "notes_on_the_results": {"notes": ["Two bands meet at the valence top, to within 5 meV."]}, "run_times": {"this_property": ["Our DFT code, r²SCAN+rVV10 single point with band energies, 6 runs (16 atoms, 25 k-points): from 12 s (bands at 17 k-points) to 48 s (bands at 204 k-points) on 16 vCPUs (Intel Xeon), summing to 3.6 min.", "BoltzTraP2, band interpolation and Boltzmann transport (16 atoms, 7 bands, 516 irreducible k-points): 10 s on 4 vCPUs (AMD EPYC).", "Together these used 58 vCPU-minutes."]}}